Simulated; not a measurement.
{"formula": "Ta2FePtSn2", "space_group": "I-42d", "property": "point defect", "of": {"defect": "Ga on Sn's site"}, "method": {"name": "r²SCAN supercell at one k-point, searched from several starting structures in PBEsol, corrected for its size, and set against HSE06's band edges", "program": "VASP 6.6.1, with our DFT code for the band edges and the permittivity, and pydefect 0.10.1 for the correction", "known_error": "Twenty-four acceptors' levels were 0.26 eV from measured ones on average, and mostly too deep; formation energies were 0.5 eV off for Schottky and Frenkel pairs, nearly all in halides, and a like calculation of neutral oxygen vacancies was 0.8 eV off."}, "notes": ["Charges from +1 to −1 were calculated, in a supercell of 60 atoms whose images lie 11.4 Å apart. There, at one mean-value k-point, away from Γ, VASP relaxed eight defect structures with PBEsol, and then, with r²SCAN, the best at each charge that the defect held. A relaxation stops, often at its first step in the second functional, once it is predicted to gain under 4 meV more in the first or 8 meV in the second, and that gain is counted. One that runs out of steps may have up to 50 meV left. The size correction (after Kumagai and Oba) uses a static permittivity of 31 to 32 by axis.", "This method can miss carriers that trap themselves on low-spin Co in its oxides, so it may miss one on Fe and Pt here, and a shallow level may in truth be deep.", "Only the nearest neighbours are listed, so longer bonds may be left out. HSE06 may make the gap of a non-magnetic compound of Fe far too wide, as it does pyrite's by over 1 eV, so levels may lie nearer one edge or both than is given. The edges' error also passes into the formation energies of charged states, and of those with a shallow or localised carrier.", "The remaining notes are on the crystal's structure and ground state.", "r²SCAN puts the magnetic metals Cr, Fe and Co too low in energy beside many of their compounds, so one that has been made can seem unstable, most of all where that element is among its competing phases.", "In an intermetallic compound, boride, carbide or silicide of a transition metal, the gap in r²SCAN can be too wide as well as too narrow."], "caution": "The crystal's structure or ground state is in some doubt; see the notes after the results.", "values": {"host_band_gap_eV": 1.4, "stable_charges": [0, -1], "transition_levels": [{"charges": "0/-1", "above_valence_band_eV": 0.02, "below_conduction_band_eV": 1.38, "kind": "shallow acceptor"}], "formation_energy_with_fermi_level_at_valence_band_top_eV": {"0": 1.25, "-1": 1.26}, "formation_energy_with_fermi_level_in_mid_gap_eV": 0.56, "growth_for_these_energies": {"favours_the_defect": "most", "chemical_potentials_from_elements_at_0_K_eV": {"Ga": -0.69, "Sn": 0.0}, "in_equilibrium_with": ["elemental Sn", "solid Ta₄Pt₅Sn₅ from OQMD", "solid Ta₃Ga₂ from the Materials Project", "solid Ta₂Fe₃Ga from Alexandria"]}}, "structure": {"cell": {"a": 6.107, "c": 12.094}, "sites": [["Ta", "8d", 0.2348, 0.25, 0.125], ["Fe", "4a", 0, 0, 0], ["Pt", "4b", 0, 0, 0.5], ["Sn", "8d", 0.7638, 0.25, 0.125]], "relaxed_in": "r²SCAN", "starting_structure": "a calculated one from the Open Quantum Materials Database"}, "ground_state": {"method": "r²SCAN", "program": "our DFT code", "energy_above_hull_meV_per_atom": 9, "magnetic_order": "none"}, "notes_on_the_results": {"notes": ["Aligned by the mean electrostatic potential, HSE06's valence-band top lies 0.26 eV below r²SCAN's, and its conduction-band bottom 0.13 eV above r²SCAN's, whose gap is 1.01 eV with the supercell's settings. These values leave out spin–orbit coupling, which narrows the ground state's gap by 0.05 eV. Unless it is said below, a deep level stays put while those edges move, so its depth changes by that edge's shift.", "The level (0/−1) is shallow: no deeper state of its hole was found by a search that began in PBEsol, and a hydrogen-like model with a calculated band mass of 1.3 free-electron masses binds it by roughly 0.019 eV.", "At a charge of −1, it has 2 Fe at 2.55 Å, 2 Pt at 2.64 Å and 5 Ta at 2.79 to 2.99 Å, where Sn had 2 Fe at 2.59 Å, 2 Pt at 2.69 Å and 5 Ta at 2.88 to 3.05 Å.", "With the Fermi level less than 0.14 eV below the conduction-band bottom its energy is below zero, so it would form until it had pushed the Fermi level back.", "The remaining notes are on the crystal's structure and ground state.", "The crystal lies 9 meV per atom above another structure of this formula, one from our own calculations in space group R3m."]}, "run_times": {"this_property": ["Our DFT code, r²SCAN single point (12 atoms, 75 k-points): 12 s on 4 vCPUs (AMD EPYC).", "Our DFT code, HSE06 single point with band energies (12 atoms, 75 k-points, bands at 3 k-points): 88 s on 16 vCPUs (AMD EPYC).", "Our DFT code, r²SCAN single point with band energies (12 atoms, 75 k-points, bands at 4 k-points): 9 s on 4 vCPUs (AMD EPYC).", "Our DFT code, r²SCAN DFPT Γ-point phonons, permittivity and Born charges with their ground state (12 atoms, 5×5×5 k-mesh, further k-points of its own for the field's response): 99 s on 16 vCPUs (AMD EPYC).", "pydefect, finite-size charge corrections, 7 runs: 2 s each on 4 vCPUs, summing to 14 s.", "Its runs, timed or not, include those on the perfect crystal, and any on an element, but not those behind its hull of competing phases."]}}